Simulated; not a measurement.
{"formula": "Ag2GaAlS4", "space_group": "I-4", "property": "point defect", "of": {"defect": "Ag vacancy", "site": ["Ag", "2c", 0, 0.5, 0.25]}, "method": {"name": "r²SCAN supercell at one k-point, searched from several starting structures in PBEsol, corrected for its size, and set against HSE06's band edges", "program": "VASP 6.6.1, with our DFT code for the band edges and the permittivity, and pydefect 0.10.1 for the correction", "known_error": "This sort of defect wasn't checked systematically, but donors' levels deeper than 0.1 eV were 0.4 eV from measured ones on average, and anion vacancies' 0.6 eV, and localised holes were up to 0.8 eV too deep; formation energies were 0.5 eV off for Schottky and Frenkel pairs, nearly all in halides, and a like calculation of neutral oxygen vacancies was 0.8 eV off."}, "notes": ["Charges from +1 to −1 were calculated, in a supercell of 48 atoms whose images lie 10.5 Å apart. There, at one mean-value k-point, away from Γ, VASP relaxed nine defect structures with PBEsol, and then, with r²SCAN, the best at each charge that the defect held. A relaxation stops, often at its first step in the second functional, once it is predicted to gain under 4 meV more in the first or 8 meV in the second, and that gain is counted. One that runs out of steps may have up to 50 meV left. The size correction (after Kumagai and Oba) uses a static permittivity of 8.2 to 8.3 by axis. Of two sites it is on the one that is lowest at a charge of −1, by 0.03 eV in PBEsol. Its other charges were started only there, and on another site its levels may differ.", "The remaining notes are on the crystal's structure and ground state.", "r²SCAN puts Cu's and Ag's filled d levels too high, so such a compound's gap is typically 0.6 to 1.1 eV too narrow, and can close."], "caution": "Some of these results are doubtful; see the notes after them.", "values": {"host_band_gap_eV": 2.71, "stable_charges": [0, -1], "further_charges_may_be_stable": true, "transition_levels": [{"charges": "0/-1", "above_valence_band_eV": 0.32, "below_conduction_band_eV": 2.39}], "formation_energy_with_fermi_level_at_valence_band_top_eV": {"+1": 1.4, "0": 1.0, "-1": 1.32}, "formation_energy_with_fermi_level_in_mid_gap_eV": -0.03, "growth_for_these_energies": {"favours_the_defect": "most", "chemical_potentials_from_elements_at_0_K_eV": {"Ag": -0.5}, "in_equilibrium_with": ["elemental S", "solid AgAlS₂ from the Materials Project", "solid Ga₂S₃ from the Materials Project"]}, "opposite_growth": {"chemical_potentials_from_elements_at_0_K_eV": {"Ag": 0.0}, "in_equilibrium_with": ["elemental Ag"], "adds_to_formation_energy_eV": 0.5}, "unpaired_electrons": {"0": 1, "-1": 0}}, "structure": {"cell": {"a": 5.745, "c": 10.36}, "sites": [["Ag", "2a", 0, 0, 0], ["Ag", "2c", 0, 0.5, 0.25], ["Ga", "2b", 0, 0, 0.5], ["Al", "2d", 0, 0.5, 0.75], ["S", "8g", 0.2078, 0.2514, 0.6262]], "relaxed_in": "r²SCAN", "starting_structure": "a calculated one from the Open Quantum Materials Database"}, "ground_state": {"method": "r²SCAN", "program": "our DFT code", "energy_above_hull_meV_per_atom": 1, "magnetic_order": "none"}, "notes_on_the_results": {"notes": ["Aligned by the mean electrostatic potential, HSE06's valence-band top lies 0.52 eV below r²SCAN's, and its conduction-band bottom 0.17 eV above r²SCAN's, whose gap is 2.02 eV with the supercell's settings. Unless it is said below, a deep level stays put while those edges move, so its depth changes by that edge's shift.", "At the level (0/−1) the hole is localised on and around one Ag (one with 4 S neighbours), though it is at the point of spreading. Its energy is taken from the orbital that it empties, in the distorted cell with that orbital filled, since r²SCAN would spread it out, and moves with the valence-band top from r²SCAN to HSE06. In our tests holes that spread this far over their neighbours came out 0.2 to 0.3 eV too deep in a cell of the usual size. So this acceptor may really be shallow. It isn't known whether the defect can turn positive, since no starting structure put a second hole into the first one's distortion.", "At a charge of −1, its 4 nearest S (at first 2.56 Å away) move about 0.1 Å inwards. At a charge of 0 the defect has the localised hole. 27% of its orbital is on one Ag, with 23% in all on two S and 10% on another Ag nearby. The first Ag's 4 bonds to S, of 2.53 to 2.59 Å, shorten by between 0.04 and 0.06 Å.", "At a charge of +1 it or the atoms near it can rearrange, but the best such structure that was found misses being stable by 0.39 eV where it comes nearest: one S atom nearby moves 1.2 Å, and then has 1 S at 2.12 Å, 1 Al at 2.36 Å and 1 Ag at 2.56 Å, while one other S atom moves 0.7 Å.", "These energies put the crystal 1 meV per atom above its competing phases of other formulas, which is within the functional's error, so it is taken as level with them, which narrows the chemical potentials' range or fixes them.", "The following capture's numbers are only for information, and aren't settled, since the carrier is loosely trapped, and in GaN such a one's emission came out 0.8 eV too low. At a charge of 0 the defect can capture an electron from the conduction-band bottom, which frees 2.39 eV. The atoms then move, by 2.2 amu^½ Å in mass-weighted distance, and give 0.27 eV to phonons, so the emission peaks at 2.12 eV. Of that relaxation, 0.09 eV is the correction for the cell's size, mostly for the ions' polarisation beyond it. The motion and its forces are only those within the cell. By the forces that set off that motion, the phonons' mean energy is 38 meV, and so the Huang–Rhys factor is 7.3. That makes the band 0.24 eV wide at half its height in the cold, and 0.30 eV at 300 K. The two states' parabolas cross 4.1 eV up, which is the classical barrier to capture without light. Any error in HSE06's gap passes into these energies.", "With the Fermi level less than 1.39 eV below the conduction-band bottom its energy is below zero, so it would form until it had pushed the Fermi level back.", "Only the nearest neighbours are listed, so longer bonds may be left out. HSE06 often makes so wide a gap too narrow, by a few tenths of an eV or, in the widest, by over 2 eV, so levels may lie further from one edge or both than is given, and one just inside the true gap may be missed. The edges' error also passes into the formation energies of charged states, and of those with a shallow or localised carrier."]}, "run_times": {"this_property": ["Our DFT code, r²SCAN single point (8 atoms, 4×4×4 k-mesh): 5 s on 4 vCPUs (Intel Xeon 6975P-C).", "Our DFT code, HSE06 single point with band energies (8 atoms, 4×4×4 k-mesh, bands at 2 k-points): 46 s on 16 vCPUs (AMD EPYC).", "Our DFT code, r²SCAN single point with band energies (8 atoms, 5×5×5 k-mesh, bands at 4 k-points): 10 s on 4 vCPUs (AMD EPYC).", "Our DFT code, r²SCAN DFPT Γ-point phonons, permittivity and Born charges with their ground state (8 atoms, 5×5×5 k-mesh, further k-points of its own for the field's response): 37 s on 16 vCPUs (AMD EPYC).", "pydefect, finite-size charge corrections, 12 runs: 2 to 3 s each on 4 vCPUs, summing to 28 s.", "Its runs, timed or not, include those on the perfect crystal, and any on an element, but not those behind its hull of competing phases."]}}